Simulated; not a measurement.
{"formula": "Ca2MgSi2O7", "space_group": "P-42_1m", "property": "large polarons", "method": {"name": "r²SCAN, by Fröhlich's model and Feynman's solution of it, from the band masses, the Born charges and the vibrations at Γ", "program": "dft", "known_error": "In our tests on six simple semiconductors and halides, the electrons' coupling lay within 20% of the value that follows from measurements in five (listed by Devreese, arXiv:cond-mat/0004497) and was half of it in CuCl (whose measured phonon we took from memory), and holes, edges of d or f bands and compounds of Pb, Bi or Po weren't tested."}, "notes": ["Masses are in electron masses, at the polar phonons' energy from each band edge, and α is the Fröhlich coupling. The model leaves out short-range forces, which can trap a carrier whatever its α.", "The remaining notes are on the crystal's structure and ground state.", "The gap in r²SCAN is typically 20 to 30% too narrow, by our tests."], "values": {"electron_frohlich_coupling": 3.16, "electron_polaron_binding_meV": 178, "electron_polaron_mass_m_e": 0.98, "hole_frohlich_coupling": 10.6, "hole_polaron_binding_meV": null, "hole_polaron_mass_m_e": null, "mean_longitudinal_polar_phonon_meV": 54}, "structure": {"cell": {"a": 7.821, "c": 4.984}, "sites": [["Ca", "4e", 0.1682, 0.6682, 0.4956], ["Mg", "2a", 0, 0, 0], ["Si", "4e", 0.3591, 0.8591, 0.0689], ["O", "2c", 0, 0.5, 0.8141], ["O", "4e", 0.3582, 0.8582, 0.7477], ["O", "8f", 0.0819, 0.1847, 0.7813]], "relaxed_in": "r²SCAN", "starting_structure": "a calculated one from the Materials Project"}, "ground_state": {"method": "r²SCAN", "program": "dft", "energy_above_hull_meV_per_atom": 21, "magnetic_order": "none"}, "notes_on_the_results": {"notes": ["ε∞ is 2.75 and ε₀ is 10.7, and 1/ε∞ − 1/ε₀, as a mean over directions, is 0.267. The longitudinal polar modes that screen most lie between 24 and 132 meV. One mean stands for them only roughly.", "Electrons, at Γ: the conductivity mass is 0.50, and α uses ⟨√m⟩² = 0.50. Summed over the polar modes, α is 3.16, and with a mean phonon of 54 meV the length √(ħ/2mω) is 11.9 Å. The polaron is bound by 178 meV, and its mass is 0.98.", "Holes, at Z: the conductivity mass is 3.8, and α uses ⟨√m⟩² = 5.4. Summed over the polar modes, α is 10.63, and with a mean phonon of 53 meV the length √(ħ/2mω) is 3.7 Å. The polaron is bound by 793 meV, and its mass is 3900. With the band's anisotropy, the coupling is taken to add to the polaron's mass as α = 15.92 would in a round band. By direction and band, the masses run from about 1.5 to 14 or more, so one mass stands for them only roughly. The polaron's binding and mass count as no value, since so strongly coupled a carrier may well trap itself and hop, which a large polaron's model doesn't describe."]}, "run_times": {"this_property": ["r²SCAN DFPT Γ-point phonons, permittivity and Born charges with their ground state (24 atoms, 45 k-points, 45-point k-mesh for the density and further k-points of its own for the field's response): 60 s on 16 vCPUs (Intel Xeon).", "r²SCAN single point with band energies, 2 runs (24 atoms, 45 k-points, bands at 49 k-points): 16 to 18 s each on 16 vCPUs.", "Together these used 25 vCPU-minutes."]}}